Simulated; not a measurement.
{"formula": "Cs2S5O16", "space_group": "P2_1", "property": "relaxed structure and formation energy", "method": {"name": "r²SCAN", "program": "dft", "known_error": "On oxides and halides in our tests, it missed measured formation enthalpies by 0.07 eV per atom and volumes by 1% on average. Its competing phases and elements may have used any of our builds. Put on one zero, their energies agreed within 0.13 meV per atom in nine of ten, but about one magnetic run in fifty ended in another state."}, "notes": ["The hull is built from a list of measured and predicted phases of these elements, in the same method. Most of those were relaxed by a learned potential and then loosely by DFT, which in a few left the potential's cell as it was.", "A label such as Cs1 counts that element's sites, in the structure's order.", "The formation energy is relative to bcc Cs, orthorhombic S₈ and O₂ molecules.", "Our list of phases has no other structure of this formula, so none was compared.", "The gap in r²SCAN is typically 20 to 30% too narrow, by our tests."], "values": {"formation_energy_eV_per_atom": -1.485, "energy_above_hull_meV_per_atom": 0, "cohesive_energy_eV_per_atom": 4.16, "band_gap_eV": 5.37, "gap_is_direct": true, "least_direct_gap_eV": 5.37, "density_g_per_cm3": 2.96, "volume_Å3_per_atom": 16.64, "magnetic_order": "none", "dimensions_of_bonding": 3, "is_polar": true, "nearest_neighbours_Å": {"S–O": 1.42, "Cs–O": 3.11}, "neighbours": {"Cs1": "12 O at 3.11 to 3.69 Å [1 more O at 3.86 Å]", "Cs2": "11 O at 3.14 to 3.56 Å [1 more O at 3.98 Å]", "S1 and S5": "4 O (3 at 1.42 to 1.50 and 1 at 1.69 to 1.72 Å)", "S2 and S4": "4 O (3 at 1.43 and 1 at 1.94 to 2.00 Å)", "S3": "4 O (2 at 1.42, 1 at 1.57 and 1 at 1.59 Å)", "O1, O2, O8, O9 and O13": "1 S at 1.42 to 1.43 Å and 2 Cs at 3.14 to 3.69 Å", "O3": "1 S at 1.43 Å and 3 Cs (1 at 3.41, 1 at 3.50 and 1 at 3.51 Å)", "O4 and O11": "1 S at 1.42 to 1.43 Å and 1 Cs at 3.11 to 3.27 Å", "O5 and O16": "2 S (1 at 1.49 to 1.50 and 1 at 1.94 to 2.00 Å) (124 to 128° apart) and 1 Cs at 3.24 to 3.54 Å", "O6 and O12": "2 S at 1.57 to 1.72 Å (121 to 126° apart)", "O7": "1 S at 1.43 Å and 2 Cs at 3.13 and 3.56 Å", "O10": "1 S at 1.43 Å", "O14 and O15": "1 S at 1.43 Å and 2 Cs at 3.16 to 3.28 Å"}, "shortest_distances_of_other_pairs_Å": {"Cs–S": 3.83}, "lowest_mixture_of_other_formulas": [{"formula": "SO3", "space_group": "P2_1/c", "share_of_atoms": 0.522, "formation_energy_eV_per_atom": -1.117, "structure_is_from": "the Materials Project"}, {"formula": "Cs2S2O7", "space_group": "P-1", "share_of_atoms": 0.478, "formation_energy_eV_per_atom": -1.809, "structure_is_by_analogy": true}], "energy_above_that_mixture_meV_per_atom": -37}, "structure": {"cell": {"a": 9.038, "b": 8.747, "c": 9.88, "beta": 101.46}, "sites": [["Cs", "2a", 0.1172, 0, 0.3548], ["Cs", "2a", 0.3604, 0.2471, 0.8982], ["S", "2a", -0.0007, 1.0005, 0.7232], ["S", "2a", 0.123, 0.8064, 0.9842], ["S", "2a", 0.3048, 0.4397, 0.2325], ["S", "2a", 0.3426, 0.6396, 0.713], ["S", "2a", 0.4716, 0.6301, 0.4467], ["O", "2a", 0.0051, 0.3378, 0.9546], ["O", "2a", 0.0327, 0.3676, 0.3604], ["O", "2a", 0.0329, 0.1414, 0.663], ["O", "2a", 0.1124, 0.6804, 0.8904], ["O", "2a", 0.1093, 0.9781, 0.8573], ["O", "2a", 0.1575, 0.5433, 0.2159], ["O", "2a", 0.2284, 0.5346, 0.6487], ["O", "2a", 0.266, 0.2826, 0.2169], ["O", "2a", 0.2685, 0.8497, 0.0605], ["O", "2a", 0.3219, 0.7992, 0.6871], ["O", "2a", 0.3647, 0.7471, 0.3983], ["O", "2a", 0.3809, 0.4619, 0.3889], ["O", "2a", 0.3912, 0.5106, 0.1444], ["O", "2a", 0.3888, 0.1261, 0.5997], ["O", "2a", 0.4396, 0.5916, 0.8385], ["O", "2a", 0.4955, 0.5958, 0.5969]], "relaxed_in": "r²SCAN", "before_relaxation": {"source": "a calculated one from the Materials Cloud three-dimensional crystals database, as copied in the data set Massive Atomic Diversity", "space_group": "P2_1", "cell": {"a": 9.017, "b": 8.872, "c": 9.917, "beta": 101.58}, "sites": [["Cs", "2a", 0.115, 0, 0.3496], ["Cs", "2a", 0.3697, 0.24, 0.9003], ["S", "2a", 0.0046, 0.9947, 0.7258], ["S", "2a", 0.1258, 0.8034, 0.9844], ["S", "2a", 0.3016, 0.4334, 0.232], ["S", "2a", 0.3451, 0.6281, 0.7151], ["S", "2a", 0.4656, 0.6231, 0.4472], ["O", "2a", 0.0009, 0.3379, 0.9518], ["O", "2a", 0.0277, 0.3632, 0.3588], ["O", "2a", 0.0391, 0.1352, 0.667], ["O", "2a", 0.11, 0.6781, 0.89], ["O", "2a", 0.1162, 0.9719, 0.8607], ["O", "2a", 0.1533, 0.5363, 0.213], ["O", "2a", 0.2259, 0.5272, 0.6512], ["O", "2a", 0.2633, 0.2771, 0.2179], ["O", "2a", 0.2747, 0.8407, 0.0608], ["O", "2a", 0.3267, 0.7876, 0.6935], ["O", "2a", 0.3559, 0.7387, 0.4019], ["O", "2a", 0.3768, 0.4564, 0.3895], ["O", "2a", 0.3899, 0.5029, 0.1443], ["O", "2a", 0.3938, 0.1223, 0.5998], ["O", "2a", 0.4433, 0.576, 0.8399], ["O", "2a", 0.493, 0.5863, 0.5982]]}}, "notes_on_the_results": {"notes": ["DFT reaches this structure both by itself and after a learned potential has taken the relaxation's first steps. No distortion of lower symmetry was looked for, except any that an order of spins or orbitals brings, so the crystal may be unstable against one.", "Through their 4 O, S1, S3 and S5 each share corners with 2 S (S–O–S 121 to 128°). Through their 4 O, S2 and S4 each share a corner with 1 S (S–O–S 124 to 128°). That count leaves out Cs.", "The relaxed crystal is itself among the listed phases, one from OQMD.", "No moments survive from a start with parallel spins.", "The band gap is direct, at Γ."]}, "run_times": {"relaxation_and_ground_state": ["The learned potential PET-MAD, first guess at the structure, which DFT may not use (46 atoms): 37 s on 4 vCPUs (AMD EPYC).", "r²SCAN single point, 3 runs (46 atoms): from 30 s (18 k-points, spin-polarised) to 35 s (60 k-points) on 16 vCPUs (AMD EPYC), summing to 96 s.", "r²SCAN relaxation, 2 runs (46 atoms): 29 s (12 k-points, 9 steps) and 48 s (18 k-points, 11 steps) on 16 vCPUs (AMD EPYC).", "r²SCAN single point with band energies, 2 runs (46 atoms, 18 k-points): 27 s (bands at 11 k-points) and 52 s (bands at 46 k-points) on 16 vCPUs (AMD EPYC).", "Together these used 70 vCPU-minutes."]}}